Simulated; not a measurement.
{"formula": "RuCu2Zn5", "space_group": "I4/mmm", "property": "orbital make-up of the electronic states", "method": {"name": "r²SCAN, with Löwdin's projections of the states", "program": "our DFT code", "known_error": "In our tests on 61 crystals, our DFT code and VASP agreed within 0.05 eV on a centre and 1 point on a share nine times in ten, but another choice of orbitals often changes a share by 10 to 60% of itself, and typically moves a centre by 0.1 eV, or by 0.3 for an early metal's d and 0.7 for a metal's p."}, "notes": ["Our DFT code projects the states on free atoms' orbitals, made orthogonal by Löwdin's method, and our own script averages over energy, so counts and shares are approximate.", "A shell's centre is the mean energy of the middle 80% of its filled states, over all its element's atoms, and its marks are the means around their 10% and 90% points. Its count includes its share of the bonds, so a formally empty shell has one too.", "In our tests against measurement (in arXiv:1505.05245 and arXiv:2007.11150), r²SCAN put the d states of Zn and Cd 1.6 to 3.2 eV too high.", "Energies are from the Fermi level, and states are counted down to −12 eV, or −17 for Zn 3d. A shell may have gaps between its marks, so its centre is a mean and needn't be a level. Weight in a distant band can pull a mark far out, and the centre too.", "Densities of states are of both spins, and are converged to about 5%, except beside narrow peaks and in dips. Those at the Fermi level are averaged over about 0.1 eV, so beside a steep edge they take in its tail."], "caution": "Some of these results are doubtful; see the notes after them.", "structure": {"cell": {"a": 3.781, "c": 14.466}, "sites": [["Ru", "2a", 0, 0, 0], ["Cu", "4e", 0, 0, 0.2452], ["Zn", "2b", 0, 0, 0.5], ["Zn", "8g", 0, 0.5, 0.1298]], "relaxed_in": "r²SCAN", "starting_structure": "a calculated one from the Alexandria database"}, "values": {"filled_shells": {"Ru 4d": {"electrons_per_atom": 8.1, "centre_eV": -2.12, "lower_mark_eV": -5.1, "upper_mark_eV": -0.6}, "Cu 3d": {"electrons_per_atom": 9.8, "centre_eV": -3.45, "lower_mark_eV": -4.6, "upper_mark_eV": -2.6}, "Zn 3d": {"electrons_per_atom": 10.0, "centre_eV": -7.72, "lower_mark_eV": -8.3, "upper_mark_eV": -7.1}}, "states_at_the_fermi_level_per_eV_per_atom": 0.31, "mean_states_per_eV_per_atom_in_ranges_from_the_fermi_level": {"−1.5 to 0 eV": 0.4, "−0.3 to 0 eV": 0.36, "0 to 0.3 eV": 0.3, "0 to 1.5 eV": 0.29}, "shares_at_the_fermi_level_percent": {"Ru 4d": 40, "Cu 3d": 5, "Zn 3d": 2, "the rest": 53}, "states_at_the_fermi_level_per_eV_per_atom_of_its_element": {"Ru 4d": 0.99, "Cu 3d": 0.065, "Zn 3d": 0.008}}, "ground_state": {"method": "r²SCAN", "program": "our DFT code", "energy_above_hull_meV_per_atom": 6, "magnetic_order": "none"}, "notes_on_the_results": {"notes": ["Within 1.5 eV of the Fermi level the density of states, per eV and atom and averaged over about 0.1 eV, is highest (0.76) at the lower end of that range. Within 1.5 eV of the Fermi level it is lowest (0.18) at −0.65 eV.", "The rest of the states lies in shells that aren't named, such as most elements' outer s, or in no orbital, as between the atoms. At the Fermi level it is so large that the named shells are a poor description. Most metals' empty p shells aren't projected on, so their neighbours' counts and shares take in part of that weight."]}, "run_times": {"this_property": ["Our DFT code, r²SCAN single point with density of states (8 atoms, 10×10×10 k-mesh, 18×18×18 k-mesh for the density of states): 23 s on 16 vCPUs (AMD EPYC)."]}}